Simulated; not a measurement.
{"formula": "Ga3AlP4", "space_group": "P-43m", "property": "a dopant's or impurity's charge states, levels and formation energy", "of": {"defect": "V on Ga's site"}, "series": ["Guests on Ga's site in Ga3AlP4 (P-43m)", "V on Ga's site in different crystals"], "results": {"r²SCAN": {"method": {"name": "r²SCAN supercell at one k-point, searched from several starting structures in PBEsol, corrected for its size, and set against HSE06's band edges, with the energies of the states that are stable or nearly so from a larger supercell of 96 atoms", "program": "VASP 6.6.1 for the supercells and the alignment of the band edges, and our DFT code for the host's permittivities, gap in HSE06 and competing phases, with our own scripts for the search, the relaxations and the size correction", "known_error": "As it's run here, against 45 measured levels of 3d metals on a site (19 in Si or Ge), this method was 0.21 eV off on average, or 17% of the gap (101% at worst), and mostly too high, where guessing mid-gap is 24% off. Any that it didn't find in the gap (8) count as at its edge. That missed our pass mark, since it often mistook the change from one guest to another. As it's run here, 30 levels of 3d metals were 0.19 eV from measured ones on average, or 22% of their mean depth, and mostly too high. Any that it didn't find in the gap (1) count as at its edge. The tests of the method as it's run here weren't blind: the calculation, and our rules for which values count, were refined after results on those cases had been seen, though nothing was fitted to them. With earlier builds and no larger supercell, a blind test passed our mark on 28 levels of Ti to Cu, nearly all in tetrahedral semiconductors, whose depths were 0.18 eV from measured ones on average (21% of the mean depth), though both in gaps of over 3.5 eV were 0.8 eV too high. Formation energies were checked only for 8 interstitial 3d metals in Si, and were 0.43 eV (16%) from measured ones on average, and mostly too low.", "formation_energies": "They are VASP's, all lowered by 0.04 eV, which is our DFT code's difference from it on single points at a charge of 0, each with its own elements. That is because VASP's PAW files here are lighter."}, "values": {"host_band_gap_in_HSE06_eV": 2.29, "stable_charges": [1, 0, -1], "further_charges_may_be_stable": true, "transition_levels": [{"charges": "+1/0", "above_valence_band_eV": 0.14, "below_conduction_band_eV": 2.15}, {"charges": "0/-1", "above_valence_band_eV": 1.8, "below_conduction_band_eV": 0.48}], "formation_energy_with_fermi_level_at_valence_band_top_eV": {"+2": 1.71, "+1": 1.39, "0": 1.52, "-1": 3.33, "-2": 5.94}, "formation_energy_with_fermi_level_in_mid_gap_eV": 1.52, "growth_for_these_energies": {"favours_the_defect": "most", "chemical_potentials_from_elements_at_0_K_eV": {"V": -1.02, "Ga": -0.22}, "in_equilibrium_with": ["solid GaP from the Materials Project", "solid VP from the Materials Project"]}, "unpaired_electrons": {"+1": 1, "0": 2, "-1": 3}}, "bader_charges": {"method": "Bader's partition of r²SCAN's density in our DFT code, on VASP's structures and spins, in units of e. They are usually much smaller than formal charges.", "by_the_cell's_charge": {"+1": {"guest": 1.38, "atom_that_it_replaces": 0.92, "nearest_neighbours": [{"element": "P", "count": 4, "mean_charge": -1.26, "in_the_perfect_crystal": -1.24}]}, "0": {"guest": 1.32, "atom_that_it_replaces": 0.92, "nearest_neighbours": [{"element": "P", "count": 4, "mean_charge": -1.34, "in_the_perfect_crystal": -1.24}]}, "−1": {"guest": 1.19, "atom_that_it_replaces": 0.92, "nearest_neighbours": [{"element": "P", "count": 4, "mean_charge": -1.4, "in_the_perfect_crystal": -1.24}]}}}, "second_code": {"method": "Our DFT code repeated the stable states in r²SCAN as single points on VASP's structures and spins, with its own PAW files and its own energies of the elements. It then searched each for a lower electronic state, with the spin free and the atoms held. The structures, the band edges, any change in a larger supercell and any hydrogen-like estimate are taken from the first calculation, so those aren't checked.", "levels_above_valence_band": {"(+1/0)": {"VASP_eV": 0.14, "dft_eV": 0.14, "difference_as_percent_of_the_gap": 0.2}, "(0/−1)": {"VASP_eV": 1.8, "dft_eV": 1.8, "difference_as_percent_of_the_gap": -0.2}}, "formation_energy_from_the_elements_in_mid_gap": {"VASP_eV": 0.77, "dft_eV": 0.73, "difference_as_percent": -4.8}, "search_by_charge": {"+1": "It found no state more than 0.05 eV lower.", "0": "It found no state more than 0.05 eV lower.", "−1": "It found no state more than 0.05 eV lower."}}}, "HSE06": {"method": {"name": "HSE06 supercell at one k-point, with the atoms relaxed from where r²SCAN left them after a search in PBEsol, and corrected for its size, with r²SCAN's changes of energy in a larger supercell of 96 atoms", "program": "Our DFT code, after the semilocal runs in VASP 6.6.1, with our own scripts for the search, the relaxations and the size correction", "known_error": "As it's run here, against 45 measured levels of 3d metals on a site (19 in Si or Ge), this method was 0.18 eV off on average, or 16% of the gap (101% at worst), where guessing mid-gap is 24% off. Any that it didn't find in the gap (7) count as at its edge. That missed our pass mark, since it often mistook the change from one guest to another. As it's run here, 30 levels of 3d metals were 0.18 eV from measured ones on average, or 21% of their mean depth. Any that it didn't find in the gap (5) count as at its edge. The tests of the method as it's run here weren't blind: the calculation, and our rules for which values count, were refined after results on those cases had been seen, though nothing was fitted to them."}, "values": {"host_band_gap_eV": 2.29, "stable_charges": [0, -1], "transition_levels": [{"charges": "0/-1", "above_valence_band_eV": 1.68, "below_conduction_band_eV": 0.6}], "capture_of_a_carrier": {"charge_before": -1, "captures": "hole", "zero_phonon_line_eV": 1.68, "relaxation_energy_eV": 0.19, "mean_phonon_energy_meV": 34, "huang_rhys_factor": 5.5, "classical_barrier_to_nonradiative_capture_eV": 2.97, "emission_peak_if_radiative_eV": 1.5, "emission_width_at_300_K_eV": 0.25}}}, "DD-RSH-CAM": {"method": {"name": "DD-RSH-CAM supercell at one k-point, with the atoms relaxed from where r²SCAN left them after a search in PBEsol, and corrected for its size, with r²SCAN's changes of energy in a larger supercell of 96 atoms", "program": "Our DFT code, after the semilocal runs in VASP 6.6.1, with our own scripts for the search, the relaxations and the size correction", "known_error": "As it's run here, against 42 measured levels of 3d metals on a site (19 in Si or Ge), this method was 0.23 eV off on average, or 19% of the gap (89% at worst), where guessing mid-gap is 24% off. Any that it didn't find in the gap (7) count as at its edge. That missed our pass mark, since it often mistook the change from one guest to another. It gave no value for 3 more. As it's run here, 27 levels of 3d metals were 0.44 eV from measured ones on average, or 51% of their mean depth. We count that as a miss. Any that it didn't find in the gap (7) count as at its edge. It gave no value for 3 more, which may be the harder ones. The tests of the method as it's run here weren't blind: the calculation, and our rules for which values count, were refined after results on those cases had been seen, though nothing was fitted to them."}, "values": {"host_band_gap_eV": 2.37, "stable_charges": [0, -1], "transition_levels": [{"charges": "0/-1", "above_valence_band_eV": 1.65, "below_conduction_band_eV": 0.72}], "capture_of_a_carrier": {"charge_before": -1, "captures": "hole", "zero_phonon_line_eV": 1.65, "relaxation_energy_eV": 0.22, "mean_phonon_energy_meV": 35, "huang_rhys_factor": 6.4, "classical_barrier_to_nonradiative_capture_eV": 2.28, "emission_peak_if_radiative_eV": 1.43, "emission_width_at_300_K_eV": 0.27}}}}, "formation_energy_from_the_elements_in_mid_gap": {"about": "The guest comes from its element at 0 K, and any atom that it replaces returns to its own, so no compound limits their chemical potentials. The Fermi level is in the middle of HSE06's gap, and each method has its own lowest charge there. The elements have r²SCAN's structures and magnetic orders in each method, but for weak moments and moves worth under 0.05 eV, and any change that r²SCAN found in a larger supercell is added in each. Unless it's noted otherwise, the r²SCAN and rev-vdW-DF2 values are VASP's, shifted by our DFT code's difference from it on single points in r²SCAN. The HSE06 value comes from the same code and supercells as its levels, with no dispersion forces. The rev-vdW-DF2 value comes from single points in VASP on r²SCAN's structures and spins, at each charge within 0.5 eV of the lowest in r²SCAN. HSE06's and rev-vdW-DF2's formation energies haven't been checked against measurements. HSE06's value rests on elemental V, and a hybrid is poorly suited to a metal with partly filled d bands.", "r²SCAN": {"program": "VASP, shifted towards our DFT code", "charge": 0, "energy_eV": 0.73}, "HSE06": {"program": "our DFT code", "charge": 0, "energy_eV": 0.2, "by_charge_with_fermi_level_at_valence_band_top_eV": {"0": 0.2, "−1": 1.89}}, "rev-vdW-DF2": {"program": "VASP, shifted towards our DFT code", "charge": 0, "energy_eV": 1.22}, "agreement": {"on_the_sign": "they agree", "spread_eV": 1.02, "spread_as_percent_of_the_mean_size": 142}}, "explaining_quantities": {"about": "These are for the first supercell, and the charges that came out stable, except those whose energy is only an estimate. Each functional relaxes from the last one's structure, and stops once it's predicted to gain under 8 meV more (16 in r²SCAN, after its first step), so distances may be a few hundredths of an Å off its own minimum, or still the last one's. One k-point can split bonds that should be equal, by as much as 6% for a soft centre in a narrow gap, and so a splitting of that size doesn't show a real distortion. A guest's move off its site may be false too. Orbitals are Kohn–Sham ones at the supercell's one k-point, which misses the band edges, and count from that functional's own valence-band top with no correction for the cell's charge, so they aren't transition levels. The nearest atoms needn't all be bonded.", "host_band_edges_on_r²SCAN's_structure_with_the_mean_potentials_aligned": {"r²SCAN": {"valence_band_top_eV": 0.0, "conduction_band_bottom_eV": 1.89}, "HSE06": {"valence_band_top_eV": -0.26, "conduction_band_bottom_eV": 2.03}}, "host_static_permittivity_in_r²SCAN_principal_values": [10.9, 10.9, 10.9], "r²SCAN": {"moments_and_shares": "within VASP's atomic spheres", "nearest_atoms_of_the_replaced_atom_Å": {"P": [2.36, 2.36, 2.36, 2.36]}, "by_charge": {"+1": {"nearest_atoms_Å": {"P": [2.34, 2.34, 2.34, 2.34]}, "guest_off_its_site_Å": 0.01, "largest_move_of_a_host_atom_Å": 0.05, "the_cell's_moment_μB": 1, "moment_on_the_guest_μB": 1.13, "highest_filled_orbital": {"eV": -0.37, "percent_on_the_guest": 62}, "lowest_empty_orbital": {"eV": 0.12, "percent_on_the_guest": 81}}, "0": {"nearest_atoms_Å": {"P": [2.38, 2.38, 2.39, 2.39]}, "guest_off_its_site_Å": 0.01, "largest_move_of_a_host_atom_Å": 0.02, "the_cell's_moment_μB": 2, "moment_on_the_guest_μB": 1.85, "highest_filled_orbital": {"eV": -0.09, "percent_on_the_guest": 78}, "lowest_empty_orbital": {"eV": 1.53, "percent_on_the_guest": 71}}, "-1": {"nearest_atoms_Å": {"P": [2.4, 2.4, 2.42, 2.42]}, "guest_off_its_site_Å": 0.13, "largest_move_of_a_host_atom_Å": 0.14, "the_cell's_moment_μB": 3, "moment_on_the_guest_μB": 2.29, "highest_filled_orbital": {"eV": 1.37, "percent_on_the_guest": 72}, "lowest_empty_orbital": {"eV": 2.05, "percent_on_the_guest": 56}}}}, "HSE06": {"moments_and_shares": "Hirshfeld's and Voronoi's, in our DFT code", "nearest_atoms_of_the_replaced_atom_Å": {"P": [2.36, 2.36, 2.36, 2.36]}, "by_charge": {"0": {"no_atom_moved_in_this_functional": true, "nearest_atoms_Å": {"P": [2.38, 2.38, 2.39, 2.39]}, "guest_off_its_site_Å": 0.01, "largest_move_of_a_host_atom_Å": 0.02, "the_cell's_moment_μB": 2, "moment_on_the_guest_μB": 1.93, "highest_filled_orbital": {"eV": -0.59, "percent_on_the_guest": 15}, "lowest_empty_orbital": {"eV": 2.12, "percent_on_the_guest": 45}}, "-1": {"nearest_atoms_Å": {"P": [2.41, 2.41, 2.43, 2.43]}, "guest_off_its_site_Å": 0.13, "largest_move_of_a_host_atom_Å": 0.17, "the_cell's_moment_μB": 3, "moment_on_the_guest_μB": 2.52, "highest_filled_orbital": {"eV": 1.03, "percent_on_the_guest": 50}, "lowest_empty_orbital": {"eV": 2.56, "percent_on_the_guest": 10}}}}, "DD-RSH-CAM": {"moments_and_shares": "Hirshfeld's and Voronoi's, in our DFT code", "nearest_atoms_of_the_replaced_atom_Å": {"P": [2.37, 2.37, 2.37, 2.37]}, "by_charge": {"0": {"nearest_atoms_Å": {"P": [2.39, 2.39, 2.4, 2.4]}, "guest_off_its_site_Å": 0.01, "largest_move_of_a_host_atom_Å": 0.03, "the_cell's_moment_μB": 2, "moment_on_the_guest_μB": 1.98, "highest_filled_orbital": {"eV": -0.65, "percent_on_the_guest": 2}, "lowest_empty_orbital": {"eV": 2.35, "percent_on_the_guest": 39}}, "-1": {"nearest_atoms_Å": {"P": [2.43, 2.44, 2.45, 2.45]}, "guest_off_its_site_Å": 0.15, "largest_move_of_a_host_atom_Å": 0.2, "the_cell's_moment_μB": 3, "moment_on_the_guest_μB": 2.62, "highest_filled_orbital": {"eV": 0.67, "percent_on_the_guest": 41}, "lowest_empty_orbital": {"eV": 2.7, "percent_on_the_guest": 5}}}}}, "structure": {"host": {"relaxed_in": "r²SCAN", "relaxed_by": "our DFT code", "cell": {"a": 5.459}, "sites": [["Ga", "3c", 0, 0.5, 0.5], ["Al", "1a", 0, 0, 0], ["P", "4e", 0.25, 0.25, 0.25]], "starting_structure": "an ordered model of a disordered alloy, made by putting other elements into a structure from the Materials Project or the Crystallography Open Database and relaxing it with the learned potential PET-OMat"}, "defect_in_r²SCAN": {"supercell_vectors_Å": [[-5.459, -5.459, 5.459], [-5.459, 5.459, 5.459], [-5.459, 0.0, -10.919]], "the_16_nearest_atoms_from_the_guest_by_charge_Å": {"+1": [["P", 1.38, 1.35, 1.32], ["P", -1.38, 1.34, -1.34], ["P", 1.37, -1.35, -1.33], ["P", -1.38, -1.36, 1.33], ["Al", -0.01, 2.72, 2.72], ["Al", 0.03, -2.73, 2.71], ["Al", 0.01, 2.72, -2.74], ["Al", -0.03, -2.73, -2.73], ["Ga", 2.75, -0.04, 2.74], ["Ga", -2.75, 0.02, 2.74], ["Ga", -2.75, -0.04, -2.76], ["Ga", -2.75, -2.76, -0.03], ["Ga", -2.76, 2.75, 0.02], ["Ga", 2.75, -2.76, 0.02], ["Ga", 2.75, 0.02, -2.76], ["Ga", 2.76, 2.75, -0.04]], "0": [["P", 1.38, 1.37, 1.38], ["P", -1.38, 1.37, -1.38], ["P", 1.38, -1.39, -1.37], ["P", -1.37, -1.39, 1.37], ["Al", 0.0, 2.73, 2.73], ["Ga", -2.74, 2.73, 0.0], ["Ga", -2.73, -0.01, 2.73], ["Al", 0.0, 2.73, -2.74], ["Ga", 2.74, 2.73, -0.01], ["Al", 0.01, -2.74, 2.73], ["Ga", 2.74, -0.01, 2.73], ["Al", 0.0, -2.74, -2.74], ["Ga", 2.74, -0.01, -2.74], ["Ga", -2.74, -0.02, -2.74], ["Ga", -2.73, -2.75, -0.01], ["Ga", 2.74, -2.75, 0.0]], "-1": [["P", -1.43, -1.29, 1.43], ["P", 1.45, -1.24, -1.45], ["P", 1.39, 1.48, 1.31], ["P", -1.31, 1.48, -1.4], ["Al", 0.02, -2.61, 2.72], ["Ga", -2.72, -2.62, -0.02], ["Al", 0.05, -2.6, -2.77], ["Ga", 2.77, -2.6, -0.06], ["Ga", 2.75, 0.15, 2.69], ["Ga", -2.69, 0.15, -2.76], ["Ga", -2.74, 0.12, 2.74], ["Ga", -2.68, 2.83, -0.06], ["Al", 0.05, 2.84, 2.68], ["Ga", 2.79, 0.11, -2.79], ["Al", 0.02, 2.84, -2.75], ["Ga", 2.76, 2.84, -0.02]]}}}, "notes": {"on all the methods": ["Charges from +2 to −4 were calculated, in a supercell of 48 atoms whose images lie 9.5 Å apart. There, at one mean-value k-point, away from Γ, VASP relaxed 56 defect structures with PBEsol, and then, with r²SCAN, the best at each charge that the defect held. A relaxation stops, often at its first step in the second functional, once it is predicted to gain under 4 meV more in the first or 8 meV in the second (16 after its first step), and that gain is counted. One that runs out of steps may have up to 50 meV left. The size correction (after Kumagai and Oba) uses a static permittivity of 10.9. Of the structures in PBEsol, 20 began from random distortions, at charges of +2, +1, 0, −1 and −2. Where PBEsol left other forms near the best there, the lowest few were relaxed in r²SCAN too. That stage found no clearly lower state that is counted.", "Only the nearest neighbours are listed, so longer bonds may be left out.", "Every value leaves out spin–orbit coupling, which in r²SCAN narrows the host's gap by 0.02 eV (1%).", "The host was relaxed with its symmetry kept. On a coarser k-mesh that both codes took, VASP's gap with the supercell's PAW files differs from our DFT code's in HSE06 by +0.000 eV (+0.0%), and in DD-RSH-CAM by +0.007 eV (+0.3%).", "DD-RSH-CAM's share of exact exchange comes from the electronic permittivity in r²SCAN, and wasn't made self-consistent. Fitted to the screening in the random-phase approximation on r²SCAN's bands, its inverse range is 1.25 Å⁻¹.", "The search can still miss a lower structure. In 91 settled defects of a random sample, twelve further random starting structures at each charge that they held lowered the least energy at some Fermi level by over 0.1 eV in 11, in r²SCAN's first supercell. The median of those falls was 0.4 eV (17% of the gap), and the largest 1.9 eV. Counting unstable charges too, 27 of 424 states fell by over 0.1 eV. This record's values include no such further random structures.", "To scale any error here, 0.1 eV is 4.4% of this crystal's gap in HSE06. The tests and other runs of ours that the methods' notes cite mostly used earlier builds of the programs."], "on r²SCAN": ["Aligned by the mean electrostatic potential, HSE06's valence-band top lies 0.26 eV below r²SCAN's, and its conduction-band bottom 0.14 eV above r²SCAN's, whose gap is 1.89 eV with the supercell's settings. Unless it is said below, a deep level stays put while those edges move, so its depth changes by that edge's shift.", "With r²SCAN, VASP also relaxed the states that are stable or nearly so in a larger supercell, of 96 atoms whose images lie 13.4 Å apart, and corrected them likewise. That changed their energies by −0.11 eV at +1, −0.05 eV at 0 and −0.06 eV at −1. The results include those changes, while the structures and the relaxation that follows a capture are the first cell's. Any other charge takes the change of the nearest one that was repeated. Counting from the valence-band top, the first cell alone gave (+1/0) at 0.08 eV; (0/−1) at 1.81 eV.", "At a charge of +1, with one unpaired electron and 81% of the atoms' spin on one V, it has 4 P at 2.34 Å, where Ga had 4 P at 2.36 Å. At a charge of 0, with two unpaired electrons and 87% of the atoms' spin on one V, it has 4 P at 2.38 Å, where Ga had 4 P at 2.36 Å. At a charge of −1, with three unpaired electrons and 87% of the atoms' spin on one V, it has 4 P at 2.41 Å, where Ga had 4 P at 2.36 Å.", "These energies put the crystal 3 meV per atom above its competing phases of other formulas, which is within the functional's error, so it is taken as level with them, which narrows the chemical potentials' range or fixes them.", "At a charge of −1 the defect can capture a hole from the valence-band top, which frees 1.80 eV. Of that relaxation, 0.04 eV is the correction for the cell's size, mostly for the ions' polarisation beyond it. The motion and its forces are only those within the cell. By the forces that set off that motion, the phonons' mean energy is 32 meV, and so the Huang–Rhys factor is 4.9. That makes the band 0.17 eV wide at half its height in the cold, and 0.22 eV at 300 K. The two states' parabolas cross 4.4 eV up, which is the classical barrier to capture without light. Any error in HSE06's gap passes into these energies. Stiff modes rule the phonons' mean energy, so the Huang–Rhys factor is a lower bound. This isn't the light of a transition within V's own d or f shells, which wasn't calculated. In our tests of an earlier version of this method in GaN, emission peaks were 0.15 to 0.9 eV too low, or 4 to 26% of its gap.", "Where V has a partly filled d or f shell, its levels are less sure, since r²SCAN misplaces such a shell. At a charge of −3 a state with three unpaired electrons lay lowest in PBEsol, but had some of its charge in a band. So the one that was kept, with five unpaired electrons, may be an excited state, and that charge more stable than it seems.", "With the Fermi level at the valence-band top, the formation energy is 8.93 eV at a charge of −3. By these runs that charge is never stable, and in a larger cell the defect may not keep it.", "No formation energy is given at a charge of −4, where the spin that lay lowest in PBEsol had some of its charge in a band, so that the one that was kept may be an excited state.", "At a charge of +2, where it isn't stable, the last carriers may be the band's own, which only so small a cell holds near the defect. The level (+1/0) lies inside r²SCAN's own valence band, and would leave the gap if it moved with that edge to HSE06's.", "The chemical potentials rest on energies at 0 K in r²SCAN, by our DFT code, of the elements, the host and any competing phases, each relaxed within its symmetry and searched for lower magnetic states in small cells. Those phases were picked from lists of known and predicted crystals by earlier calculations and learned potentials' estimates, so one may have been missed. Unmeasured cells that seem to be only the host with a little of the guest weren't counted.", "The formation energy depends only on the difference between the two chemical potentials, and other pairs may give the same."], "on HSE06": ["Our DFT code then relaxed the perfect cell and nine of the defect's structures in HSE06, on the same lattice. The perfect cell's atoms hardly moved. The valence-band top and the gap of 2.29 eV are HSE06's by our DFT code for the crystal's own cell, whose atoms were relaxed likewise, but on a k-mesh and with its symmetry kept. That hardly changed the gap.", "At each structure's end our DFT code searched for a lower electronic state, with the net spin free. The atoms were held in that search, so it can miss a state that is lower only once they have moved. For the states that count it found none more than 0.03 eV lower.", "With r²SCAN, VASP also relaxed the states that are stable or nearly so in a larger supercell, of 96 atoms whose images lie 13.4 Å apart, and corrected them likewise. That changed their energies by −0.11 eV at +1, −0.05 eV at 0 and −0.06 eV at −1. HSE06 wasn't run in that cell, and its energies at those charges are given the same changes. Any other charge takes the change of the nearest one that was repeated.", "As the Fermi level rises through the gap, the defect's charge goes from 0 to −1. (0/−1) lies 1.68 eV above the valence-band top and 0.60 eV below the conduction-band bottom. No positive state was found to be stable in the gap (though the crossing (+1/0) lies only 0.17 eV inside the valence band).", "Counting from the valence-band top, the study from r²SCAN's energies, in the same gap, has (+1/0) at 0.14 eV; (0/−1) at 1.80 eV.", "At a charge of 0, with two unpaired electrons and 96% of the atoms' spin on one V, it has 4 P at 2.38 Å, where Ga had 4 P at 2.36 Å. At a charge of −1, with three unpaired electrons and 84% of the atoms' spin on one V, it has 4 P at 2.42 Å, where Ga had 4 P at 2.36 Å.", "In HSE06 some of the charge is in a band at a charge of −3 and −4, so those are left out.", "The defect's own relaxation in HSE06 gained 0.01 eV at +2, 0.00 eV at +1, 0.00 eV at 0, 0.01 eV at −1 and 0.02 eV at −2.", "At a charge of −1 the defect can capture a hole from the valence-band top, which frees 1.68 eV. The atoms then move, by 1.8 amu^½ Å in mass-weighted distance, and give 0.19 eV to phonons, so the emission peaks at 1.50 eV. Of that relaxation, 0.04 eV is the correction for the cell's size, mostly for the ions' polarisation beyond it. The motion and its forces are only those within the cell. By the forces that set off that motion, the phonons' mean energy is 34 meV, and so the Huang–Rhys factor is 5.5. That makes the band 0.19 eV wide at half its height in the cold, and 0.25 eV at 300 K. The two states' parabolas cross 3.0 eV up, which is the classical barrier to capture without light. Any error in HSE06's gap passes into these energies. Stiff modes rule the phonons' mean energy, so the Huang–Rhys factor is a lower bound. This isn't the light of a transition within V's own d or f shells, which wasn't calculated. This hybrid's light, as it's calculated here, wasn't checked against measurement.", "Where V has a partly filled d or f shell, its levels are less sure, since its starting structures and spins come from semilocal functionals, and a hybrid too can misplace such a shell."], "on DD-RSH-CAM": ["Our DFT code then relaxed the perfect cell and nine of the defect's structures in DD-RSH-CAM, on the same lattice. The perfect cell's atoms moved by up to 0.01 Å, which gained 0.01 eV, and the defect's structures were given the same moves beforehand. The valence-band top and the gap of 2.38 eV are DD-RSH-CAM's by our DFT code for the crystal's own cell, whose atoms were relaxed likewise, but on a k-mesh and with its symmetry kept. That widened the gap by 0.01 eV. DD-RSH-CAM's share of exact exchange falls from 100% at short range to 11% at long range, which is the inverse of the crystal's electronic permittivity, and is half way between at 0.4 Å.", "At each structure's end our DFT code searched for a lower electronic state, with the net spin free. The atoms were held in that search, so it can miss a state that is lower only once they have moved. For the states that count it found none more than 0.03 eV lower.", "With r²SCAN, VASP also relaxed the states that are stable or nearly so in a larger supercell, of 96 atoms whose images lie 13.4 Å apart, and corrected them likewise. That changed their energies by −0.11 eV at +1, −0.05 eV at 0 and −0.06 eV at −1. DD-RSH-CAM wasn't run in that cell, and its energies at those charges are given the same changes. Any other charge takes the change of the nearest one that was repeated.", "No positive state was found to be stable in the gap (though the crossing (+1/0) lies only 0.47 eV inside the valence band).", "Counting from the valence-band top, the study from r²SCAN's energies, in HSE06's gap of 2.3 eV, has (+1/0) at 0.14 eV; (0/−1) at 1.80 eV. That puts (+1/0) 2.15 eV and (0/−1) 0.48 eV below HSE06's conduction-band bottom.", "At a charge of 0, with two unpaired electrons and 95% of the atoms' spin on one V, it has 4 P at 2.39 Å, where Ga had 4 P at 2.37 Å. At a charge of −1, with three unpaired electrons and 87% of the atoms' spin on one V, it has 4 P at 2.44 Å, where Ga had 4 P at 2.37 Å.", "In DD-RSH-CAM some of the charge is in a band at a charge of −2, −3 and −4, so those are left out.", "The defect's own relaxation in DD-RSH-CAM gained 0.03 eV at +2, 0.01 eV at +1, 0.01 eV at 0 and 0.04 eV at −1.", "The atoms then move, by 1.9 amu^½ Å in mass-weighted distance, and give 0.22 eV to phonons, so the emission peaks at 1.43 eV. Of that relaxation, 0.04 eV is the correction for the cell's size, mostly for the ions' polarisation beyond it. The motion and its forces are only those within the cell. By the forces that set off that motion, the phonons' mean energy is 35 meV, and so the Huang–Rhys factor is 6.4. That makes the band 0.21 eV wide at half its height in the cold, and 0.27 eV at 300 K. The two states' parabolas cross 2.3 eV up, which is the classical barrier to capture without light. Any error in DD-RSH-CAM's gap passes into these energies. Stiff modes rule the phonons' mean energy, so the Huang–Rhys factor is a lower bound. This isn't the light of a transition within V's own d or f shells, which wasn't calculated. This hybrid's light, as it's calculated here, wasn't checked against measurement.", "Where V has a partly filled d or f shell, its levels are less sure, since its starting structures and spins come from semilocal functionals, and a hybrid too can misplace such a shell."]}, "run_times": ["HSE06 single point, with a search for lower states, in our DFT code, 2 runs (48 atoms): 100 to 120 s each on 8 vCPUs (AMD EPYC).", "HSE06 relaxation, with a search for lower states, in our DFT code, 10 runs (48 atoms): 133 to 2,384 s each on 8 vCPUs (AMD EPYC, Intel Xeon).", "HSE06 band edges of the host in our DFT code, 2 runs (8 atoms): 13 s each on 16 vCPUs (AMD EPYC).", "HSE06 relaxation of the host's own cell in our DFT code (8 atoms): 9 s on 8 vCPUs (AMD EPYC).", "DD-RSH-CAM single point, with a search for lower states, in our DFT code, 2 runs (48 atoms): 170 to 179 s each on 8 vCPUs (AMD EPYC, Intel Xeon).", "DD-RSH-CAM relaxation, with a search for lower states, in our DFT code, 10 runs (48 atoms): 154 to 3,349 s each on 8 vCPUs (AMD EPYC, Intel Xeon).", "DD-RSH-CAM band edges of the host in our DFT code, 2 runs (8 atoms): 11 s each on 16 vCPUs (AMD EPYC).", "DD-RSH-CAM relaxation of the host's own cell in our DFT code (8 atoms): 35 s on 8 vCPUs (Intel Xeon).", "HSE06 single point of a reference in our DFT code, 2 runs (1 to 4 atoms): 14 to 24 s each on 8 vCPUs (AMD EPYC).", "r²SCAN single point, with a search for lower states, in our DFT code, 4 runs (48 atoms): 28 to 86 s each on 8 vCPUs (AMD EPYC, Intel Xeon).", "r²SCAN single point of a reference in our DFT code, 2 runs (1 to 4 atoms): 3 to 4 s each on 8 vCPUs (AMD EPYC)."]}